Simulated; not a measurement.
{"formula": "MgSeO4", "space_group": "I-4", "property": "refractive index and optical absorption", "method": {"name": "r²SCAN by independent particles, moved to HSE06's gap, without excitons, local fields, phonons or spin–orbit coupling", "program": "dft", "known_error": "In our tests on 54 crystals with direct gaps over 1.2 eV, it missed the refractive index measured below the gap by 3% on average, while Abbe numbers were about a quarter too high, and absorption near the edge was often only half the measured."}, "notes": ["The onsets share the error of HSE06's gap. In our tests on 19 crystals other than halides to which it gave over 6 eV, HSE06 missed the measured gap, mostly an edge of absorption, by 0.65 eV on average, and was usually too narrow.", "The remaining notes are on the crystal's structure and ground state.", "The gap in r²SCAN is typically 20 to 30% too narrow, by our tests."], "structure": {"cell": {"a": 5.366, "c": 7.703}, "sites": [["Mg", "2a", 0, 0, 0], ["Se", "2c", 0, 0.5, 0.25], ["O", "8g", 0.1275, 0.2827, 0.1302]], "relaxed_in": "r²SCAN", "starting_structure": "a calculated one from the Alexandria database"}, "values": {"refractive_index_at_long_wavelengths": 1.49, "electronic_permittivity": 2.22, "refractive_index_at_589_nm": 1.5, "refractive_index_at_589_nm_by_polarisation": {"across c": 1.51, "along c": 1.49}, "birefringence_at_long_wavelengths": 0.013, "birefringence_at_589_nm": 0.014, "abbe_number": 57, "onset_of_direct_absorption_at_1_per_μm_eV": 6.88, "onset_above_band_gap_eV": 0.59, "onset_of_direct_absorption_at_10_per_μm_eV": 7.35, "direct_absorption_at_589_nm_per_μm": 0, "efficiency_of_an_ideal_solar_cell_0.5_μm_thick_by_direct_absorption_percent": 0.0}, "ground_state": {"method": "r²SCAN", "program": "dft", "energy_above_hull_meV_per_atom": 74, "magnetic_order": "none"}, "notes_on_the_results": {"notes": ["Every transition is moved up by 1.28 eV, which makes the least direct gap 6.30 eV, as in HSE06. That is also its band gap, to within 0.02 eV.", "The transition across r²SCAN's least direct gap, at Γ, is weak: its Kane energy 2|p|²/m is 0.09 eV, as a mean over polarisations (0.14 across c and 0.00 along c). That is summed over the 2 transitions within about 0.03 eV of the lowest. The first transition at that point whose mean Kane energy is 1 eV or more lies 0.88 eV higher.", "Direct absorption that is under 1 per μm, but can still matter in a thick piece, begins at the least direct gap of 6.30 eV.", "The polarisations' onsets lie close together: their spread, from where one reaches 1 per μm to where all do, is 0.03 eV.", "Up to 13 eV, the mean ε₂, smoothed by 0.1 eV, has peaks of 2.3 at 8.6 eV, 3.6 at 10.4 eV, 2.6 at 11.7 eV and 3.5 at 12.5 eV.", "The remaining notes are on the crystal's structure and ground state.", "The crystal lies 74 meV per atom above another structure of this formula, one from the Materials Project in space group Cmcm."]}, "run_times": {"this_property": ["HSE06 single point with band energies (6 atoms, 4×4×4 k-mesh, bands at 1 k-point): 5 s on 16 vCPUs (AMD EPYC).", "r²SCAN single point with independent-particle optics (6 atoms, 144 k-points, 36-point k-mesh for the optics, 48 bands, k·p interpolation between the k-points): 28 s on 4 vCPUs (Intel Xeon).", "r²SCAN single point with independent-particle optics (6 atoms, 144 k-points, 1 k-point for the optics, 14 empty bands): 12 s on 4 vCPUs (Intel Xeon).", "Together these used 4.0 vCPU-minutes."]}}